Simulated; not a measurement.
{"material": "amorphous Si₆₇La₂₀Zr₁₃ oxide", "nominal_atomic_percent": {"La": 6.9, "O": 65.52, "Si": 23.1, "Zr": 4.48}, "how_its_cells_were_made": "The learned potential PET-MAD-S 1.6 cooled 6 melts of about 100 atoms (starting temperature 3800 to 4200 K) at 84 to 93 K/ps, with its pressure corrected to DFT's, to 45% of their starting temperature, and then to 300 K in a few ps. VASP, in r²SCAN+rVV10 without spin, then relaxed each glass's atoms and volume at 0 K. Springs kept the hot anions from pairing. So fast a quench leaves more disorder than a real glass has, and the composition may really crystallise or unmix.", "cell": "Number 5 of 6. One cell's values scatter about the glass's.", "atoms_in_the_cell": {"La": 6, "O": 65, "Si": 23, "Zr": 5}, "structure": {"method": "A learned potential's quench, last relaxed in r²SCAN+rVV10 by our DFT code.", "cubic_cell_side_angstrom": 11.339, "positions_angstrom": {"La": [[8.41, 10.47, 8.82], [4.47, 6.39, 8.88], [8.91, 10.23, 4.64], [5.22, 9.7, 6.71], [10.51, 3.99, 0.91], [3.47, 5.06, 2.07]], "O": [[7.7, 9.26, 6.7], [1.22, 8.84, 1.91], [6.94, 0.41, 1.94], [10.33, 1.82, 1.34], [3.29, 9.24, 0.38], [7.92, 1.24, 10.91], [3.18, 0.07, 5.06], [10.08, 7.9, 1.76], [7.24, 6.13, 9.77], [4.63, 0.49, 2.95], [9.65, 8.86, 10.6], [6.1, 7.48, 7.52], [1.44, 10.8, 7.06], [4.41, 5.67, 6.18], [7.8, 7.47, 0.63], [9.04, 0.85, 3.61], [4.69, 4.64, 10.91], [0.97, 3.74, 5.01], [10.62, 2.34, 6.61], [6.63, 3.04, 9.5], [4.25, 2.31, 9.66], [6.52, 4.14, 5.56], [8.21, 7.89, 3.58], [10.76, 7.64, 4.33], [7.81, 6.71, 5.74], [3.43, 8.14, 6.03], [10.88, 10.76, 2.64], [3.82, 0.34, 7.47], [6.95, 8.93, 9.94], [5.75, 2.38, 0.57], [4.23, 8.98, 8.79], [8.55, 3.62, 4.07], [0.96, 3.96, 7.73], [8.92, 4.18, 7.58], [1.14, 6.11, 6.3], [9.98, 6.38, 10.86], [2.3, 6.07, 8.7], [2.7, 2.22, 3.56], [10.89, 10.08, 8.83], [0.37, 8.5, 7.09], [4.36, 4.29, 4.03], [2.15, 11.2, 2.59], [10.09, 10.71, 6.53], [9.14, 3.71, 10.24], [5.68, 11.26, 10.97], [2.9, 6.72, 4.05], [5.55, 7.45, 4.51], [11.06, 6.07, 8.58], [1.23, 3.98, 2.35], [7.0, 5.65, 3.3], [6.42, 0.18, 7.98], [2.51, 6.72, 1.0], [4.56, 3.04, 6.63], [8.85, 1.75, 8.58], [8.86, 7.39, 8.11], [1.9, 1.91, 6.51], [8.3, 4.07, 1.46], [1.13, 9.63, 4.43], [8.03, 2.08, 6.18], [5.28, 7.45, 10.99], [9.62, 5.65, 2.96], [1.14, 8.19, 10.65], [6.56, 10.69, 4.44], [0.15, 1.78, 3.63], [6.41, 1.98, 4.08]], "Si": [[7.39, 2.91, 4.93], [9.16, 2.63, 7.2], [5.25, 3.19, 10.59], [8.26, 4.7, 2.9], [2.53, 0.47, 6.5], [7.63, 7.66, 7.07], [3.15, 0.67, 3.54], [0.75, 3.02, 6.44], [7.07, 6.91, 4.32], [4.89, 4.2, 5.53], [1.01, 10.09, 2.89], [10.36, 1.02, 2.72], [2.08, 8.23, 0.67], [9.73, 7.26, 3.2], [4.08, 6.93, 5.15], [0.02, 10.1, 7.26], [8.15, 2.49, 9.89], [1.08, 5.57, 7.8], [6.54, 0.95, 0.49], [6.19, 0.52, 3.4], [1.25, 2.96, 3.6], [9.38, 7.68, 0.34], [6.86, 7.45, 10.64]], "Zr": [[4.84, 9.47, 10.53], [5.17, 1.71, 8.01], [1.3, 7.76, 5.25], [11.12, 8.08, 9.34], [9.06, 5.51, 9.06]]}}, "density": {"method": "The volume that VASP's r²SCAN+rVV10 gave after the learned potential's quench.", "known_error": "It was 4% from the measured density (root mean square) in 45 oxide glasses and dense films.", "g_per_cm3": 3.39}, "thermal_conductivity": {"method": "Calculated by the harmonic theory of Allen and Feldman, in r²SCAN+rVV10 without spin, by our plane-wave PAW DFT code. That relaxed the cell's atoms again at its volume, to 0.003 eV/Å, and found its force constants by perturbation theory, at 500 eV and Γ. They were interpolated to 4×4×4 wavevectors, with the long-ranged forces of the Born charges. A mode's diffusivity sums its couplings to the others by the heat flux, and we gave that sum's delta function a Gaussian's standard deviation of 1.3 meV, which is four spacings of the lower half of the modes. The modes have Bose–Einstein statistics, and the structure is frozen at every temperature. Anharmonicity, the long free paths of sound waves, any electrons' heat and a film's interfaces are left out.", "known_error": "It usually reads low, and it failed its check on films. For about 55 bulk oxide glasses at room temperature, it gave a median 0.8 of the measured value, and 0.65 to 1.1 for eight in ten. About a quarter of those were measured as diffusivities, which we multiplied by our own heat capacities. For 19 oxide and nitride films the median was 0.8 too, but that range was 0.5 to 1.6, and it predicted the changes between one laboratory's films no better than assuming none. In–Zn and In–Ga–Zn oxides read 0.45 to 0.75, and no oxide of Hf or Zr could be checked. Other temperatures are nearly unchecked, and the cold values can be much lower still, as Si₃N₄'s was at 100 K.", "cautions": ["Some of these results are doubtful; see the notes after them."], "at_300_k_w_per_m_k": 0.634, "along_x_y_and_z_at_300_k_w_per_m_k": [0.712, 0.599, 0.59], "by_temperature_w_per_m_k": {"100 K": 0.36, "150 K": 0.468, "200 K": 0.54, "250 K": 0.593, "300 K": 0.634, "400 K": 0.691, "500 K": 0.727, "600 K": 0.752}, "notes_on_the_results": {"cautions": ["In this cell, some interpolated modes away from Γ are imaginary, and are left out."]}}, "dielectric_response": {"method": "Perturbation theory in r²SCAN+rVV10 by our DFT code, on a shifted 2×2×2 mesh, with the ions' part from the harmonic modes at Γ. One soft mode can dominate that part in a cell.", "known_error": "These weren't themselves checked against measurements. In 356 oxide cells both constants were a median 2% above those of a method in VASP, whose static constant erred by about 25% against measured oxides. That one was 1.6 to 1.8 times too high for five of nine films with much La or Zr, and only 0.4 to 0.6 of the four highest measured constants, those of Nb₂O₅, SrTa₂O₆, LaLuO₃ and a bismuth borate.", "electronic_dielectric_constant": 2.76, "static_dielectric_constant": 10.3, "mean_born_charges_e": {"La": 3.9, "O": -1.86, "Si": 3.29, "Zr": 4.4}}, "run_times": ["r²SCAN+rVV10 relaxation, perturbation theory with a field and Allen–Feldman sums in our DFT code (99 atoms): 524 s on 16 vCPUs (AMD EPYC)."]}